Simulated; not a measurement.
{"series": "A molecule breaks one of a surface atom's bonds (the proton's relay: none; the surface: Ge(110), with one H on each top Ge atom; the site: 1; the bond: to *GeH (a chain bond); the atom's end groups: (OH); the atom's bonds to the solid: 3)", "what_changes": "the etchant", "about": "These values are gathered from the members' own records, and the series may have further members that aren't given here. A pair of members is compared in the methods that have both. The methods disagree on it if two put it in opposite orders, each by more than any stated margin, and it's otherwise too close to tell if one is within that margin. Signs are counted likewise. A percentage is null where the mean size is within the margin. Agreement between methods doesn't show that they're right.", "quantities": [{"quantity": "the barrier from the lowest earlier minimum on the surface to the saddle, in eV", "methods_and_checks": ["Plane-wave PAW DFT on slabs in VASP 6.6.1, with no zero-point terms. A learned potential proposed the structures, r²SCAN+rVV10 converged them, and any other method is a single point on those. Where 17 saddles from the same search were set against experiments, mostly for small molecules on silicon and metals, r²SCAN+rVV10's energy from the gas was off by 0.38 eV on average (70% of their mean size), and too low in 16. Against seven measured activation energies of eliminations from silanes, halodisilanes and germanes in the gas, r²SCAN+rVV10 with zero-point terms was off by 0.18 eV on average (8%), and missed our mark on the changes between like reactions (0.28 eV off, or about 100% of their mean size). On those molecules ωB97M-V (7%) and CCSD(T) (5%) met our marks. The highest step of one atom's removal didn't predict the measured activation energies of eight whole etches of Si and SiO₂, and missed our mark. Three of those, all by halogens or their atoms, had a stage for which no path to a stable product was found, and the other five were off by 0.8 eV on average (about 80%). These checks, and any counts of repeated searches, are from calculations in our DFT code, another code. The quickest 26 of 28 steps that were searched afresh in both codes had the same sort of outcome, though in one a search found only a part of the path. Their r²SCAN+rVV10 barriers and other energies differed by a mean 0.018 eV (under 2%), and by at most 0.05 eV but for two reaction energies (0.13 and 0.28 eV), whose searches probably found different products. The other 2 weren't compared. RPBE has no dispersion term, so can put a state that dispersion binds, as it does a large adsorbed molecule, far too high. The methods' agreement is therefore also counted without it. A value “on a cluster” is a hybrid's on the slab, corrected to the named method on a cluster that is cut from it, and so isn't independent of that hybrid's."], "members": [{"member": "HF", "r²SCAN+rVV10": 2.11, "HSE06-D3(BJ)": 2.36, "rev-vdW-DF2": 2.0, "RPBE": 2.18, "ωB97M-V on a cluster": 2.39}, {"member": "H₂O", "r²SCAN+rVV10": 2.05, "HSE06-D3(BJ)": 2.22, "rev-vdW-DF2": 2.05, "RPBE": 2.43, "ωB97M-V on a cluster": 2.25}], "agreement": {"margin": 0.03, "all methods but RPBE and ωB97M-V on a cluster": {"on_each_member's_sign": {"agree": 2, "disagree": 0}, "on_each_pair's_order": {"agree": 0, "disagree": 1}}, "all methods": {"on_each_member's_sign": {"agree": 2, "disagree": 0}, "on_each_pair's_order": {"agree": 0, "disagree": 1}}, "HSE06-D3(BJ) against r²SCAN+rVV10": {"on_each_member's_sign": {"agree": 2, "disagree": 0}, "on_each_pair's_order": {"agree": 1, "disagree": 0}, "mean_difference": 0.21, "mean_absolute_difference_as_percent_of_the_mean_size": 10.1, "mean_absolute_difference_in_changes_between_members_as_percent_of_their_mean_size": 133.3}, "rev-vdW-DF2 against r²SCAN+rVV10": {"on_each_member's_sign": {"agree": 2, "disagree": 0}, "on_each_pair's_order": {"agree": 0, "disagree": 1}, "mean_difference": -0.055, "mean_absolute_difference_as_percent_of_the_mean_size": 2.6, "mean_absolute_difference_in_changes_between_members_as_percent_of_their_mean_size": 183.3}, "RPBE against r²SCAN+rVV10": {"on_each_member's_sign": {"agree": 2, "disagree": 0}, "on_each_pair's_order": {"agree": 0, "disagree": 1}, "mean_difference": 0.225, "mean_absolute_difference_as_percent_of_the_mean_size": 10.8, "mean_absolute_difference_in_changes_between_members_as_percent_of_their_mean_size": 516.7}, "ωB97M-V on a cluster against r²SCAN+rVV10": {"on_each_member's_sign": {"agree": 2, "disagree": 0}, "on_each_pair's_order": {"agree": 1, "disagree": 0}, "mean_difference": 0.24, "mean_absolute_difference_as_percent_of_the_mean_size": 11.5, "mean_absolute_difference_in_changes_between_members_as_percent_of_their_mean_size": 133.3}}}, {"quantity": "the largest rise on the whole way from the reactants to the products, any desorption included, in eV", "methods_and_checks": ["Plane-wave PAW DFT on slabs in VASP 6.6.1, with no zero-point terms. A learned potential proposed the structures, r²SCAN+rVV10 converged them, and any other method is a single point on those. Where 17 saddles from the same search were set against experiments, mostly for small molecules on silicon and metals, r²SCAN+rVV10's energy from the gas was off by 0.38 eV on average (70% of their mean size), and too low in 16. Against seven measured activation energies of eliminations from silanes, halodisilanes and germanes in the gas, r²SCAN+rVV10 with zero-point terms was off by 0.18 eV on average (8%), and missed our mark on the changes between like reactions (0.28 eV off, or about 100% of their mean size). On those molecules ωB97M-V (7%) and CCSD(T) (5%) met our marks. The highest step of one atom's removal didn't predict the measured activation energies of eight whole etches of Si and SiO₂, and missed our mark. Three of those, all by halogens or their atoms, had a stage for which no path to a stable product was found, and the other five were off by 0.8 eV on average (about 80%). These checks, and any counts of repeated searches, are from calculations in our DFT code, another code. The quickest 26 of 28 steps that were searched afresh in both codes had the same sort of outcome, though in one a search found only a part of the path. Their r²SCAN+rVV10 barriers and other energies differed by a mean 0.018 eV (under 2%), and by at most 0.05 eV but for two reaction energies (0.13 and 0.28 eV), whose searches probably found different products. The other 2 weren't compared. RPBE has no dispersion term, so can put a state that dispersion binds, as it does a large adsorbed molecule, far too high. The methods' agreement is therefore also counted without it. A value “on a cluster” is a hybrid's on the slab, corrected to the named method on a cluster that is cut from it, and so isn't independent of that hybrid's."], "members": [{"member": "HF", "r²SCAN+rVV10": 2.11, "HSE06-D3(BJ)": 2.36, "rev-vdW-DF2": 2.0, "RPBE": 2.18, "ωB97M-V on a cluster": 2.39}, {"member": "H₂O", "r²SCAN+rVV10": 2.05, "HSE06-D3(BJ)": 2.22, "rev-vdW-DF2": 2.05, "RPBE": 2.43, "ωB97M-V on a cluster": 2.25}], "agreement": {"margin": 0.03, "all methods but RPBE and ωB97M-V on a cluster": {"on_each_member's_sign": {"agree": 2, "disagree": 0}, "on_each_pair's_order": {"agree": 0, "disagree": 1}}, "all methods": {"on_each_member's_sign": {"agree": 2, "disagree": 0}, "on_each_pair's_order": {"agree": 0, "disagree": 1}}, "HSE06-D3(BJ) against r²SCAN+rVV10": {"on_each_member's_sign": {"agree": 2, "disagree": 0}, "on_each_pair's_order": {"agree": 1, "disagree": 0}, "mean_difference": 0.21, "mean_absolute_difference_as_percent_of_the_mean_size": 10.1, "mean_absolute_difference_in_changes_between_members_as_percent_of_their_mean_size": 133.3}, "rev-vdW-DF2 against r²SCAN+rVV10": {"on_each_member's_sign": {"agree": 2, "disagree": 0}, "on_each_pair's_order": {"agree": 0, "disagree": 1}, "mean_difference": -0.055, "mean_absolute_difference_as_percent_of_the_mean_size": 2.6, "mean_absolute_difference_in_changes_between_members_as_percent_of_their_mean_size": 183.3}, "RPBE against r²SCAN+rVV10": {"on_each_member's_sign": {"agree": 2, "disagree": 0}, "on_each_pair's_order": {"agree": 0, "disagree": 1}, "mean_difference": 0.225, "mean_absolute_difference_as_percent_of_the_mean_size": 10.8, "mean_absolute_difference_in_changes_between_members_as_percent_of_their_mean_size": 516.7}, "ωB97M-V on a cluster against r²SCAN+rVV10": {"on_each_member's_sign": {"agree": 2, "disagree": 0}, "on_each_pair's_order": {"agree": 1, "disagree": 0}, "mean_difference": 0.24, "mean_absolute_difference_as_percent_of_the_mean_size": 11.5, "mean_absolute_difference_in_changes_between_members_as_percent_of_their_mean_size": 133.3}}}, {"quantity": "the saddle's energy from the gas, in eV", "methods_and_checks": ["Plane-wave PAW DFT on slabs in VASP 6.6.1, with no zero-point terms. A learned potential proposed the structures, r²SCAN+rVV10 converged them, and any other method is a single point on those. Where 17 saddles from the same search were set against experiments, mostly for small molecules on silicon and metals, r²SCAN+rVV10's energy from the gas was off by 0.38 eV on average (70% of their mean size), and too low in 16. Against seven measured activation energies of eliminations from silanes, halodisilanes and germanes in the gas, r²SCAN+rVV10 with zero-point terms was off by 0.18 eV on average (8%), and missed our mark on the changes between like reactions (0.28 eV off, or about 100% of their mean size). On those molecules ωB97M-V (7%) and CCSD(T) (5%) met our marks. The highest step of one atom's removal didn't predict the measured activation energies of eight whole etches of Si and SiO₂, and missed our mark. Three of those, all by halogens or their atoms, had a stage for which no path to a stable product was found, and the other five were off by 0.8 eV on average (about 80%). These checks, and any counts of repeated searches, are from calculations in our DFT code, another code. The quickest 26 of 28 steps that were searched afresh in both codes had the same sort of outcome, though in one a search found only a part of the path. Their r²SCAN+rVV10 barriers and other energies differed by a mean 0.018 eV (under 2%), and by at most 0.05 eV but for two reaction energies (0.13 and 0.28 eV), whose searches probably found different products. The other 2 weren't compared. RPBE has no dispersion term, so can put a state that dispersion binds, as it does a large adsorbed molecule, far too high. The methods' agreement is therefore also counted without it. A value “on a cluster” is a hybrid's on the slab, corrected to the named method on a cluster that is cut from it, and so isn't independent of that hybrid's."], "members": [{"member": "HF", "r²SCAN+rVV10": 1.56, "HSE06-D3(BJ)": 1.83, "rev-vdW-DF2": 1.48, "RPBE": 1.87, "ωB97M-V on a cluster": 1.88}, {"member": "H₂O", "r²SCAN+rVV10": 1.69, "HSE06-D3(BJ)": 1.88, "rev-vdW-DF2": 1.7, "RPBE": 2.32, "ωB97M-V on a cluster": 1.9}], "agreement": {"margin": 0.03, "all methods but RPBE and ωB97M-V on a cluster": {"on_each_member's_sign": {"agree": 2, "disagree": 0}, "on_each_pair's_order": {"agree": 1, "disagree": 0}}, "all methods": {"on_each_member's_sign": {"agree": 2, "disagree": 0}, "on_each_pair's_order": {"agree": 0, "disagree": 0, "too_close_to_tell": 1}}, "HSE06-D3(BJ) against r²SCAN+rVV10": {"on_each_member's_sign": {"agree": 2, "disagree": 0}, "on_each_pair's_order": {"agree": 1, "disagree": 0}, "mean_difference": 0.23, "mean_absolute_difference_as_percent_of_the_mean_size": 14.2, "mean_absolute_difference_in_changes_between_members_as_percent_of_their_mean_size": 61.5}, "rev-vdW-DF2 against r²SCAN+rVV10": {"on_each_member's_sign": {"agree": 2, "disagree": 0}, "on_each_pair's_order": {"agree": 1, "disagree": 0}, "mean_difference": -0.035, "mean_absolute_difference_as_percent_of_the_mean_size": 2.8, "mean_absolute_difference_in_changes_between_members_as_percent_of_their_mean_size": 69.2}, "RPBE against r²SCAN+rVV10": {"on_each_member's_sign": {"agree": 2, "disagree": 0}, "on_each_pair's_order": {"agree": 1, "disagree": 0}, "mean_difference": 0.47, "mean_absolute_difference_as_percent_of_the_mean_size": 28.9, "mean_absolute_difference_in_changes_between_members_as_percent_of_their_mean_size": 246.2}, "ωB97M-V on a cluster against r²SCAN+rVV10": {"on_each_member's_sign": {"agree": 2, "disagree": 0}, "on_each_pair's_order": {"agree": 0, "disagree": 0, "too_close_to_tell": 1}, "mean_difference": 0.265, "mean_absolute_difference_as_percent_of_the_mean_size": 16.3, "mean_absolute_difference_in_changes_between_members_as_percent_of_their_mean_size": 84.6}}}, {"quantity": "the adsorption energy, in eV", "methods_and_checks": ["Plane-wave PAW DFT on slabs in VASP 6.6.1, with no zero-point terms. A learned potential proposed the structures, r²SCAN+rVV10 converged them, and any other method is a single point on those. Where 17 saddles from the same search were set against experiments, mostly for small molecules on silicon and metals, r²SCAN+rVV10's energy from the gas was off by 0.38 eV on average (70% of their mean size), and too low in 16. Against seven measured activation energies of eliminations from silanes, halodisilanes and germanes in the gas, r²SCAN+rVV10 with zero-point terms was off by 0.18 eV on average (8%), and missed our mark on the changes between like reactions (0.28 eV off, or about 100% of their mean size). On those molecules ωB97M-V (7%) and CCSD(T) (5%) met our marks. The highest step of one atom's removal didn't predict the measured activation energies of eight whole etches of Si and SiO₂, and missed our mark. Three of those, all by halogens or their atoms, had a stage for which no path to a stable product was found, and the other five were off by 0.8 eV on average (about 80%). These checks, and any counts of repeated searches, are from calculations in our DFT code, another code. The quickest 26 of 28 steps that were searched afresh in both codes had the same sort of outcome, though in one a search found only a part of the path. Their r²SCAN+rVV10 barriers and other energies differed by a mean 0.018 eV (under 2%), and by at most 0.05 eV but for two reaction energies (0.13 and 0.28 eV), whose searches probably found different products. The other 2 weren't compared. RPBE has no dispersion term, so can put a state that dispersion binds, as it does a large adsorbed molecule, far too high. The methods' agreement is therefore also counted without it. A value “on a cluster” is a hybrid's on the slab, corrected to the named method on a cluster that is cut from it, and so isn't independent of that hybrid's."], "members": [{"member": "HF", "r²SCAN+rVV10": -0.55, "HSE06-D3(BJ)": -0.53, "rev-vdW-DF2": -0.53, "RPBE": -0.31, "ωB97M-V on a cluster": -0.51}, {"member": "H₂O", "r²SCAN+rVV10": -0.37, "HSE06-D3(BJ)": -0.34, "rev-vdW-DF2": -0.35, "RPBE": -0.11, "ωB97M-V on a cluster": -0.35}], "agreement": {"margin": 0.03, "all methods but RPBE and ωB97M-V on a cluster": {"on_each_member's_sign": {"agree": 2, "disagree": 0}, "on_each_pair's_order": {"agree": 1, "disagree": 0}}, "all methods": {"on_each_member's_sign": {"agree": 2, "disagree": 0}, "on_each_pair's_order": {"agree": 1, "disagree": 0}}, "HSE06-D3(BJ) against r²SCAN+rVV10": {"on_each_member's_sign": {"agree": 2, "disagree": 0}, "on_each_pair's_order": {"agree": 1, "disagree": 0}, "mean_difference": 0.025, "mean_absolute_difference_as_percent_of_the_mean_size": 5.4, "mean_absolute_difference_in_changes_between_members_as_percent_of_their_mean_size": 5.6}, "rev-vdW-DF2 against r²SCAN+rVV10": {"on_each_member's_sign": {"agree": 2, "disagree": 0}, "on_each_pair's_order": {"agree": 1, "disagree": 0}, "mean_difference": 0.02, "mean_absolute_difference_as_percent_of_the_mean_size": 4.3, "mean_absolute_difference_in_changes_between_members_as_percent_of_their_mean_size": 0.0}, "RPBE against r²SCAN+rVV10": {"on_each_member's_sign": {"agree": 2, "disagree": 0}, "on_each_pair's_order": {"agree": 1, "disagree": 0}, "mean_difference": 0.25, "mean_absolute_difference_as_percent_of_the_mean_size": 54.3, "mean_absolute_difference_in_changes_between_members_as_percent_of_their_mean_size": 11.1}, "ωB97M-V on a cluster against r²SCAN+rVV10": {"on_each_member's_sign": {"agree": 2, "disagree": 0}, "on_each_pair's_order": {"agree": 1, "disagree": 0}, "mean_difference": 0.03, "mean_absolute_difference_as_percent_of_the_mean_size": 6.5, "mean_absolute_difference_in_changes_between_members_as_percent_of_their_mean_size": 11.1}}}, {"quantity": "the reaction energy, in eV", "methods_and_checks": ["Plane-wave PAW DFT on slabs in VASP 6.6.1, with no zero-point terms. A learned potential proposed the structures, r²SCAN+rVV10 converged them, and any other method is a single point on those. Where 17 saddles from the same search were set against experiments, mostly for small molecules on silicon and metals, r²SCAN+rVV10's energy from the gas was off by 0.38 eV on average (70% of their mean size), and too low in 16. Against seven measured activation energies of eliminations from silanes, halodisilanes and germanes in the gas, r²SCAN+rVV10 with zero-point terms was off by 0.18 eV on average (8%), and missed our mark on the changes between like reactions (0.28 eV off, or about 100% of their mean size). On those molecules ωB97M-V (7%) and CCSD(T) (5%) met our marks. The highest step of one atom's removal didn't predict the measured activation energies of eight whole etches of Si and SiO₂, and missed our mark. Three of those, all by halogens or their atoms, had a stage for which no path to a stable product was found, and the other five were off by 0.8 eV on average (about 80%). These checks, and any counts of repeated searches, are from calculations in our DFT code, another code. The quickest 26 of 28 steps that were searched afresh in both codes had the same sort of outcome, though in one a search found only a part of the path. Their r²SCAN+rVV10 barriers and other energies differed by a mean 0.018 eV (under 2%), and by at most 0.05 eV but for two reaction energies (0.13 and 0.28 eV), whose searches probably found different products. The other 2 weren't compared. RPBE has no dispersion term, so can put a state that dispersion binds, as it does a large adsorbed molecule, far too high. The methods' agreement is therefore also counted without it. A value “on a cluster” is a hybrid's on the slab, corrected to the named method on a cluster that is cut from it, and so isn't independent of that hybrid's."], "members": [{"member": "HF", "note": "It's to the lowest product found. The path's own is +0.43 eV in r²SCAN+rVV10. ", "r²SCAN+rVV10": 0.31, "HSE06-D3(BJ)": 0.52, "rev-vdW-DF2": 0.44, "RPBE": 0.91}, {"member": "H₂O", "r²SCAN+rVV10": 0.84, "HSE06-D3(BJ)": 0.98, "rev-vdW-DF2": 0.93, "RPBE": 1.52, "ωB97M-V on a cluster": 0.84}], "agreement": {"margin": 0.03, "all methods but RPBE and ωB97M-V on a cluster": {"on_each_member's_sign": {"agree": 2, "disagree": 0}, "on_each_pair's_order": {"agree": 1, "disagree": 0}}, "all methods": {"on_each_member's_sign": {"agree": 2, "disagree": 0}, "on_each_pair's_order": {"agree": 1, "disagree": 0}}, "HSE06-D3(BJ) against r²SCAN+rVV10": {"on_each_member's_sign": {"agree": 2, "disagree": 0}, "on_each_pair's_order": {"agree": 1, "disagree": 0}, "mean_difference": 0.175, "mean_absolute_difference_as_percent_of_the_mean_size": 30.4, "mean_absolute_difference_in_changes_between_members_as_percent_of_their_mean_size": 13.2}, "rev-vdW-DF2 against r²SCAN+rVV10": {"on_each_member's_sign": {"agree": 2, "disagree": 0}, "on_each_pair's_order": {"agree": 1, "disagree": 0}, "mean_difference": 0.11, "mean_absolute_difference_as_percent_of_the_mean_size": 19.1, "mean_absolute_difference_in_changes_between_members_as_percent_of_their_mean_size": 7.5}, "RPBE against r²SCAN+rVV10": {"on_each_member's_sign": {"agree": 2, "disagree": 0}, "on_each_pair's_order": {"agree": 1, "disagree": 0}, "mean_difference": 0.64, "mean_absolute_difference_as_percent_of_the_mean_size": 111.3, "mean_absolute_difference_in_changes_between_members_as_percent_of_their_mean_size": 15.1}}}]}